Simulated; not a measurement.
{"formula": "Pd2In", "space_group": "Pnma", "property": "surface energy and work function", "of": {"face": "(1 0 0)", "termination": "Pd, with Pd at 0.51 Å and In at 0.62 Å beneath it as cut"}, "method": {"name": "r²SCAN on a slab", "program": "dft", "known_error": "In our r²SCAN tests, work functions were 0.2 eV too low on average and up to 0.7 (37 faces of 16 crystals), and five elements' mean surface energies within 21% of measurement; compounds' are untested."}, "notes": ["The surface stress is rough: in our test on one face of a metal, it went from 0.8 to 1.9 N/m with the mesh and the thickness.", "The cut breaks 22.8 Pd–In (2.73 to 2.95 Å) and 22.8 Pd–Pd (2.85 to 3.01 Å) bonds per nm², for the two new faces together.", "The slab is bare and stoichiometric. A learned potential (PET-OMat) chose its cut and starting positions, from which r²SCAN relaxed it. A reconstruction may have been missed, and no other thickness was tried."], "values": {"surface_energy_J_per_m2": 1.27, "work_function_eV": 4.3, "tensile_surface_stress_averaged_over_directions_N_per_m": 0.5, "outer_atoms_move_out_from_slab_middle_A": {"Pd": -0.23}}, "structure": {"cell": {"a": 5.654, "b": 4.234, "c": 8.278}, "sites": [["Pd", "4c", 0.0677, 0.25, 0.2301], ["Pd", "4c", 0.1578, 0.25, 0.572], ["In", "4c", 0.1772, 0.25, 0.9]], "relaxed_in": "r²SCAN", "starting_structure": "a calculated one from the Materials Project", "slab": {"atoms": 24, "thickness_A": 11.3, "surface_cell": {"a": 4.23, "b": 8.28, "gamma": 90.0}}}, "ground_state": {"method": "r²SCAN", "program": "dft", "energy_above_hull_meV_per_atom": 0, "magnetic_order": "none"}, "run_times": {"this_property": ["The learned potential PET-OMat, first guess at the structure, which DFT may not use (12 atoms): 11 s on 4 vCPUs (AMD EPYC).", "The learned potential PET-OMat, screening and relaxations of candidate slabs, 3 runs (at most 112 atoms): from 24 s (1 face) to 2.8 min (15 faces) on 16 vCPUs, summing to 3.8 min.", "r²SCAN relaxation in a fixed cell, 3 runs (cell with vacuum, 4 steps): from 24 s (24 atoms, 63 k-points) to 79 s (60 atoms, 20 k-points) on 16 vCPUs (AMD EPYC), summing to 2.1 min.", "r²SCAN single point, 6 runs: from 20 s (12 atoms, 1,040 k-points) to 4.8 min (60 atoms, 42 k-points, cell with vacuum) on 16 vCPUs, summing to 7.0 min.", "Together these used 3.5 vCPU-hours.", "These runs were for 3 cuts of its faces together."]}}